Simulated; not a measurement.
{"formula": "MgMn4S8", "space_group": "R-3m", "property": "electric field gradients and quadrupole couplings", "method": {"name": "r²SCAN", "program": "dft", "known_error": "In our tests on 74 crystals, none a known magnet or with a U, 83 quadrupole couplings lay typically 10% from the measured ones, but small ones can be far off, and in four salts with nearly degenerate d orbitals Fe's Mössbauer splittings were mostly 1.6 to 3 times too large."}, "notes": ["The gradients are for atoms at rest. Vzz is the tensor's principal value of largest size. A coupling is the size of eQVzz/h, for the isotope's tabulated quadrupole moment Q (Stone, IAEA, INDC(NDS)-0833, 2021). A site's number counts its element's sites in the structure's order.", "The gradients are those of the magnetic state, whose order, uneven filling of the orbitals or slight distortion can give a site a gradient or an asymmetry that the structure's symmetry forbids. Where it makes a site's atoms differ, the largest is given. An NQR line leaves out the hyperfine field of that order, which would split it.", "The remaining notes are on the crystal's structure and ground state.", "Without a U, r²SCAN can turn an insulating sulfide or selenide with moments into a metal, as r²SCAN did GaV₄S₈ in our tests, though most such metals had no gap in HSE06 either.", "r²SCAN can give a metal moments that are too large, or that the real one lacks, and can choose the wrong order."], "caution": "Some of these results are doubtful; see the notes after them.", "structure": {"cell": {"a": 6.949, "c": 17.938}, "sites": [["Mg", "3a", 0, 0, 0], ["Mn", "3b", 0, 0, 0.5], ["Mn", "9e", 0.5, 0, 0], ["S", "6c", 0, 0, 0.2623], ["S", "18h", 0.1576, 0.8424, 0.5924]], "relaxed_in": "r²SCAN", "starting_structure": "a calculated one from the Materials Project"}, "values": {"sites": {"Mg": {"Vzz_1e21_V_per_m2": 0.03}, "Mn1": {"Vzz_1e21_V_per_m2": -2.03, "asymmetry": 0.0, "Vzz_axis": "along c", "isotope": "55Mn", "quadrupole_coupling_size_MHz": 16.2, "highest_NQR_line_MHz": 4.85}, "Mn2": {"Vzz_1e21_V_per_m2": 0.86, "asymmetry": 0.3, "Vzz_axis": "at 80° to its shortest bond (to S)", "isotope": "55Mn", "quadrupole_coupling_size_MHz": 6.85, "highest_NQR_line_MHz": 2.02}, "S1": {"Vzz_1e21_V_per_m2": -2.69, "asymmetry": 0.0, "isotope": "33S", "quadrupole_coupling_size_MHz": 4.52, "highest_NQR_line_MHz": 2.26}, "S2": {"Vzz_1e21_V_per_m2": -6.56, "asymmetry": 0.33, "isotope": "33S", "quadrupole_coupling_size_MHz": 11.0, "highest_NQR_line_MHz": 5.6}}}, "ground_state": {"method": "r²SCAN", "program": "dft", "energy_above_hull_meV_per_atom": 35, "magnetic_order": "ferrimagnetic"}, "notes_on_the_results": {"notes": ["By Löwdin's projections, Mn1's d orbitals hold 5.34 electrons, and dxy + dx²−y² − (dxz + dyz)/2 − dz² is −0.03, with z along the axis of Vzz; Mn2's d orbitals hold 5.38 electrons, and dxy + dx²−y² − (dxz + dyz)/2 − dz² is +0.02, with z along the axis of Vzz. These counts move charge from anions to cations, so they compare only between sites with like neighbours, and to about 0.03 electron. A positive imbalance makes Vzz more positive, but uneven p orbitals, which aren't counted, often outweigh it.", "At Mg, S1 and S2, a coarser mesh of k-points may change the gradient by up to a quarter, or by 0.04 × 10²¹ V/m² where it is small.", "At Mg the asymmetry comes out as 0.00, and 25Mg's coupling and highest NQR line as 0.132 and 0.04 MHz. Only Vzz is given as a value, and it shows only that the gradient is near zero, since in a metal so small a one may be mostly the k-mesh's noise.", "The remaining notes are on the crystal's structure and ground state.", "The Mn ions lie on a symmetry axis and, by a rough count from the net moment, may have their d level partly filled, and no run started from a Jahn–Teller distortion that alternates from ion to ion. So r²SCAN could have missed a gap that needs such a distortion, or an order of the orbitals or charges."]}, "run_times": {"this_property": ["r²SCAN single point with electric field gradients, 2 runs (13 atoms, spin-polarised): 21 s (7×7×7 k-mesh) and 39 s (9×9×9 k-mesh) on 16 vCPUs (AMD EPYC).", "r²SCAN single point (13 atoms, 392 k-points, spin-polarised): 39 s on 16 vCPUs (Intel Xeon).", "Together these used 26 vCPU-minutes."]}}